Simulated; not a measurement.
{"formula": "ZrMnAs2", "space_group": "P4/nmm", "property": "electric field gradients and quadrupole couplings", "method": {"name": "r²SCAN", "program": "dft", "known_error": "In our tests on 74 crystals, none a known magnet or with a U, 83 quadrupole couplings lay typically 10% from the measured ones, but small ones can be far off, and in four salts with nearly degenerate d orbitals Fe's Mössbauer splittings were mostly 1.6 to 3 times too large."}, "notes": ["The gradients are for atoms at rest. Vzz is the tensor's principal value of largest size. A coupling is the size of eQVzz/h, for the isotope's tabulated quadrupole moment Q (Stone, IAEA, INDC(NDS)-0833, 2021). A site's number counts its element's sites in the structure's order.", "The gradients are those of the magnetic state, whose order, uneven filling of the orbitals or slight distortion can give a site a gradient or an asymmetry that the structure's symmetry forbids. Where it makes a site's atoms differ, the largest is given. An NQR line leaves out the hyperfine field of that order, which would split it.", "The remaining notes are on the crystal's structure and ground state.", "r²SCAN can give a metal moments that are too large, or that the real one lacks, and can choose the wrong order."], "caution": "Some of these results are doubtful; see the notes after them.", "structure": {"origin_choice": 2, "cell": {"a": 3.799, "c": 9.665}, "sites": [["Zr", "2c", 0.25, 0.25, 0.2797], ["Mn", "2a", 0.75, 0.25, 0], ["As", "2b", 0.75, 0.25, 0.5], ["As", "2c", 0.25, 0.25, 0.8204]], "relaxed_in": "r²SCAN", "starting_structure": "a calculated one from the Alexandria database"}, "values": {"sites": {"Zr": {"Vzz_1e21_V_per_m2": -3.16, "asymmetry": 0.0, "isotope": "91Zr", "quadrupole_coupling_size_MHz": 13.5, "highest_NQR_line_MHz": 4.04}, "Mn": {"Vzz_1e21_V_per_m2": 4.23, "asymmetry": 0.0, "isotope": "55Mn", "quadrupole_coupling_size_MHz": 33.7, "highest_NQR_line_MHz": 10.1}, "As1": {"Vzz_1e21_V_per_m2": -18.7, "asymmetry": 0.0, "Vzz_axis": "along c", "isotope": "75As", "quadrupole_coupling_size_MHz": 140, "highest_NQR_line_MHz": 70.1}, "As2": {"Vzz_1e21_V_per_m2": 1.45, "asymmetry": 0.0, "Vzz_axis": "along c", "isotope": "75As", "quadrupole_coupling_size_MHz": 10.9, "highest_NQR_line_MHz": 5.46}}}, "ground_state": {"method": "r²SCAN", "program": "dft", "energy_above_hull_meV_per_atom": 126, "magnetic_order": "ferromagnetic"}, "notes_on_the_results": {"notes": ["By Löwdin's projections, As1's p orbital along the axis of Vzz holds 1.35 electrons, and the two across it 1.05 each on average; As2's p orbital along the axis of Vzz holds 1.34 electrons, and the two across it 1.34 each on average. These counts move charge from anions to cations, so they compare only between sites with like neighbours, and to about 0.03 electron. In our tests such counts followed large changes of a gradient, but not always those of about 10%.", "At Zr and Mn, a coarser mesh of k-points may change the gradient by up to a quarter, or by 0.04 × 10²¹ V/m² where it is small."]}, "run_times": {"this_property": ["r²SCAN single point with electric field gradients, 2 runs (8 atoms, spin-polarised): 26 s (1,352 k-points) and 46 s (2,700 k-points) on 16 vCPUs (AMD EPYC).", "r²SCAN single point (8 atoms, 1,024 k-points, spin-polarised): 31 s on 16 vCPUs (AMD EPYC).", "Together these used 27 vCPU-minutes."]}}